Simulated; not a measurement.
{"formula": "Zr4C2BiS", "space_group": "P-6m2", "property": "optical response and colour of a metal", "method": {"name": "r²SCAN", "program": "dft", "known_error": "In our tests on 21 metals, its reflectance near 633 nm missed the measured one by 4 percentage points in the median, but by 19 to 28 in copper, TiN and AuAl₂, and in an earlier test by 38 in VN."}, "notes": ["The spectrum is that of independent particles, without local fields or spin–orbit coupling. The free electrons' damping isn't calculated, but taken as 0.1 eV. The transitions between bands are smeared by 0.1 eV, and their lifetimes, which would smooth peaks and dips, are left out.", "A reflectance is a flat surface's at normal incidence, and the colour is that of its mirror reflection in daylight. They and ε are means over polarisations. The film is free-standing and has that mean ε, and the sunlight is AM1.5G. The sphere is far smaller than the wavelength, and a value for a range is a mean over photon energy.", "The lowest plasmon is taken as the first energy at which ε₁ rises through zero with an ε₂ under 2, or under 5 if that zero is sharp. The strongest peak of energy loss can lie far higher. Over 8 eV ε₁ often grazes zero, so the plasmon can be many eV wide, and another zero could have counted. Its energy hasn't been tested against measurement."], "structure": {"cell": {"a": 3.442, "c": 13.352}, "sites": [["Zr", "2g", 0, 0, 0.364], ["Zr", "2h", "1/3", "2/3", 0.1815], ["C", "2i", "2/3", "1/3", 0.272], ["Bi", "1a", 0, 0, 0], ["S", "1d", "1/3", "2/3", 0.5]], "relaxed_in": "r²SCAN", "starting_structure": "a calculated one from the Open Quantum Materials Database"}, "values": {"unscreened_plasma_energy_of_free_electrons_eV": 4.28, "least_unscreened_plasma_energy_over_polarisations_eV": 2.45, "polarisation_of_plasmon_and_onset": "across c", "lowest_plasmon_eV": 19.06, "interband_onset_eV": null, "reflectance_percent": {"450 nm": 45, "550 nm": 54, "633 nm": 56, "650 nm": 56}, "permittivity_at_633_nm": {"ε1": -2.1, "ε2": 17}, "interband_ε2": {"0.5 eV": 41, "0.75 eV": 39, "1 eV": 35, "1.25 eV": 29, "1.5 eV": 24, "2 eV": 17, "3 eV": 9.6, "5 eV": 11}, "plasmonic_quality_−ε1/ε2_at_633_nm": 0.12, "colour_CIELAB": {"L*": 78, "a*": 0, "b*": 9, "C*": 9}, "sunlight_absorbed_by_an_opaque_piece_percent": 43, "daylight_through_a_10_nm_film_percent": 31, "width_of_hyperbolic_range_eV": 0.0, "absorption_of_a_small_sphere_in_water_um2_per_um3": {"400 to 700 nm": 20, "700 to 1350 nm": 5.0}, "mean_interband_ε2_from_800_to_2500_nm": 33}, "ground_state": {"method": "r²SCAN", "program": "dft", "energy_above_hull_meV_per_atom": 3, "magnetic_order": "none"}, "notes_on_the_results": {"notes": ["The free electrons' plasma energy is 4.28 eV (4.9 across c and 2.4 along c). The plasmon is given for light polarised across c, where the crystal conducts best. That polarisation's ε₁ first rises through zero at 3.17 eV, but with an ε₂ of 8.2 that is too damped to count as a plasmon. The lowest zero that is sharp, or has little loss, is the plasmon at 19.06 eV.", "Up to 8 eV, the mean ε₂ of the transitions between bands has a local peak of 11 at 4.8 eV. For light polarised across c, the ε₂ of the transitions between bands is already over 1 at 0.3 eV, the lowest energy that is looked at, so no onset is given. A clear window, in which it stays under 1 just above the plasmon, is looked for only where the plasmon lies under 5 eV.", "At 633 nm, by axis, ε is −6.1 + 17i across c and 6.0 + 19i along c. Depending on the polarisation, it reflects 59% across c and 48% along c, a contrast of 11 points.", "The absorption of a small sphere of it in water has no strong, clear peak between 0.5 and 5 eV, but rises to 45 μm² per μm³ by 5 eV. The sphere's plasmon needs ε₁ near −3.5 and a small ε₂.", "From 0.40 eV to 3.16 eV, ε₁ is negative for one polarisation and positive for another, and that is the widest of several such stretches. But to count as hyperbolic it has to be larger in size than ε₂ in both, and no such range is 0.05 eV wide. Within that stretch it comes nearest at 1.51 eV, where ε is −11 + 27i across c and 8.2 + 20i along c."]}, "run_times": {"this_property": ["r²SCAN single point with independent-particle optics (8 atoms, 676 k-points, 101 bands, k·p interpolation between the k-points): 73 s on 4 vCPUs (AMD EPYC)."]}}